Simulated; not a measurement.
{"formula": "V2Ni8Rh", "space_group": "C2/m", "property": "relaxed structure and formation energy", "method": {"name": "r²SCAN", "program": "dft", "known_error": "On magnetic metals in our tests, it missed measured formation enthalpies by 0.08 eV per atom and volumes by 2% on average. Its competing phases and elements may have used any of our builds. Put on one zero, their energies agreed within 0.13 meV per atom in nine of ten, but about one magnetic run in fifty ended in another state."}, "notes": ["A learned potential took the relaxation's first steps, and DFT finished it. No distortion of lower symmetry was looked for, except any that an order of spins or orbitals brings, so the crystal may be unstable against one.", "The hull is built from a list of measured and predicted phases of these elements, in the same method. Most of those were relaxed by a learned potential and then loosely by DFT, which in a few left the potential's cell as it was.", "In our tests the cohesive energies of 22 transition metals missed by 0.4 eV per atom on average, and a compound carries its elements' errors in proportion.", "The states at the Fermi level are averaged over about 0.1 eV.", "A label such as Ni1 counts that element's sites, in the structure's order.", "The formation energy is relative to bcc V, ferromagnetic fcc Ni and fcc Rh.", "Our list of phases has no other structure of this formula, so none was compared.", "r²SCAN can give a metal moments that are too large, or that the real one lacks, and can choose the wrong order."], "structure": {"cell": {"a": 12.809, "b": 3.519, "c": 5.644, "beta": 105.75}, "sites": [["V", "4i", 0.3609, 0, 0.8122], ["Ni", "4i", 0.0895, 0, 0.4582], ["Ni", "4i", 0.1836, 0, 0.9038], ["Ni", "4i", 0.2695, 0, 0.366], ["Ni", "4i", 0.4513, 0, 0.2744], ["Rh", "2a", 0, 0, 0]], "relaxed_in": "r²SCAN", "before_relaxation": {"source": "a calculated one from the Alexandria database", "space_group": "C2/m", "cell": {"a": 12.947, "b": 3.571, "c": 5.667, "beta": 105.36}, "sites": [["V", "4i", 0.3605, 0, 0.8126], ["Ni", "4i", 0.0902, 0, 0.4577], ["Ni", "4i", 0.1833, 0, 0.9043], ["Ni", "4i", 0.2698, 0, 0.3636], ["Ni", "4i", 0.4517, 0, 0.2743], ["Rh", "2a", 0, 0, 0]]}}, "values": {"formation_energy_eV_per_atom": -0.154, "energy_above_hull_meV_per_atom": 33, "cohesive_energy_eV_per_atom": 4.88, "band_gap_eV": 0.0, "states_at_fermi_level_per_eV_per_atom": 0.84, "unenhanced_sommerfeld_coefficient_mJ_per_K2_per_mol_of_atoms": 1.97, "density_g_per_cm3": 9.15, "volume_Å3_per_atom": 11.13, "magnetic_order": "ferromagnetic", "kind_of_order_is_decided_in_this_method": true, "net_moment_μB_per_formula_unit": 2.72, "dimensions_of_bonding": 3, "is_polar": false, "nearest_neighbours_Å": {"V–Ni": 2.45, "Ni–Ni": 2.46, "V–Rh": 2.52}, "neighbours": {"V": "10 Ni at 2.45 to 2.58 Å and 2 Rh at 2.52 Å [cuboctahedron]", "Ni1": "9 Ni at 2.46 to 2.52 Å, 2 V at 2.52 Å and 1 Rh at 2.53 Å [cuboctahedron]", "Ni2": "3 V (1 at 2.46 and 2 at 2.55 Å), 8 Ni (5 at 2.48, 2 at 2.50 and 1 at 2.54 Å) and 1 Rh at 2.55 Å [cuboctahedron]", "Ni3": "3 V (2 at 2.45 and 1 at 2.47 Å) and 9 Ni at 2.46 to 2.54 Å [cuboctahedron]", "Ni4": "8 Ni at 2.46 to 2.52 Å, 2 Rh at 2.53 Å and 2 V at 2.55 and 2.58 Å [cuboctahedron]", "Rh": "4 V at 2.52 Å and 8 Ni (6 at 2.53 and 2 at 2.55 Å) [cuboctahedron]"}, "shortest_distances_of_other_pairs_Å": {"V–V": 3.52, "Rh–Rh": 3.52}, "lowest_mixture_of_other_formulas": [{"formula": "VNi3", "space_group": "I4/mmm", "share_of_atoms": 0.606, "formation_energy_eV_per_atom": -0.223, "structure_is_from": "the Materials Project"}, {"formula": "Ni", "share_of_atoms": 0.273}, {"formula": "VRh3", "space_group": "P6_3/mmc", "share_of_atoms": 0.121, "formation_energy_eV_per_atom": -0.424, "structure_is_from": "the Materials Project"}], "energy_above_that_mixture_meV_per_atom": 33}, "notes_on_the_results": {"notes": ["The VRh₃ in the mixture lies 9 meV per atom below a measured form, which is in space group Pm-3m (COD 1523066)."]}, "run_times": {"relaxation_and_ground_state": ["The learned potential PET-OMat, first guess at the structure, which DFT may not use (11 atoms): 8 s on 4 vCPUs (Intel Xeon).", "r²SCAN single point, 2 runs (11 atoms): 14 s (280 k-points, light settings) and 22 s (80 k-points, spin-polarised) on 4 vCPUs (Intel Xeon).", "r²SCAN single point, 62 runs (spin-polarised): from 8 s (11 atoms, 280 k-points, light settings) to 50 s (22 atoms, 144 k-points, light settings) on 16 vCPUs, summing to 21 min.", "r²SCAN relaxation, 2 runs (spin-polarised): 30 s (11 atoms, 336 k-points, 5 steps) and 56 s (22 atoms, 168 k-points, 4 steps) on 16 vCPUs (Intel Xeon).", "r²SCAN single point with band energies, 2 runs (11 atoms, 800 k-points, bands at 241 k-points, spin-polarised): 42 to 63 s each on 16 vCPUs (Intel Xeon).", "Together these used 6.5 vCPU-hours."]}}